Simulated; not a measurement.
{"step": "cymene* → cyclo[C(CH(CH3)2)CHCHC(CH2)CHCH]* + H*", "abbreviations": {"cymene": "p-cymene, C10H14"}, "face": "Ru(0001)", "about": "Part of a network of reactions for the thermal atomic layer deposition of Ru on itself. The slab was cut from the crystal at rev-vdW-DF2's lattice (a = 2.711, c = 4.276 Å), and is 6.4 Å thick, with its lowest 50% of atoms held. In rev-vdW-DF2's tests of this slab with Cl, CO and an adatom, a finer k-mesh than the energies' moved an energy of adsorption by up to 0.01 eV (0.5%), a wider cell (where the site was the same) by 0.01 eV (0.6%), and more held layers by 0.07 eV (3.3%), where the percentages are of those energies' mean size.", "method": "Plane-wave PAW DFT in our DFT code. rev-vdW-DF2 made the structures and vibrations, from starts that learned potentials proposed, and r²SCAN+rVV10, optB88-vdW and RPBE are single points on those structures. optB88-vdW is close kin to rev-vdW-DF2, so their agreement shows little, and RPBE has no dispersion, so it binds large fragments too weakly. A star marks what is adsorbed. Each fragment is alone in its cell on a clean face, where a film that grows is crowded and rough. Energies are electronic, with no zero-point energy unless they say so. The slab is Ru100, with its lowest 50 atoms held, in a cell of 1.59 nm² by 25 Å, with a dipole correction. Its k-mesh is 2×2 shifted for structures and 3×3 shifted for energies, which are extrapolated from a Gaussian smearing of 0.2 eV. Each energy had a search for lower electronic states. rev-vdW-DF2's also tested for a magnet, and the other methods have spin only where it found one. Wavenumbers are with the slab held still, so by the reduced mass the stretch of a bond to one of its atoms is too low, by up to about half where that atom is much the lighter. Reactants and products are each at their lowest found, and apart, from runs that aren't among those timed here. Free molecules and solids were relaxed in rev-vdW-DF2 too, in cells and meshes of their own, and each method has one cutoff for them and the slab. Atoms count as bonded within 1.22 times the sum of their covalent radii plus 0.1 Å, and hollows of different stacking aren't told apart.", "search": "The learned potential PET-MAD began 18 scans and 40 guesses with the bonds half made, and refined the lowest, which it also tried at 24 other places. Another learned potential climbed from 32 copies of the lowest tops. DFT tried 3 of the lowest paths, and a lower one may exist. Moves between sites and conformers are taken to be faster than the step. One calculator jumped between all these structures, which is the likely cause of any warning on its trajectory's energy.", "known_errors": ["Against 15 barriers of small molecules on Ru, Rh, Ir and NiAl, derived from measurements (three are those of functionals that match molecular beams, one of them RPBE), the mean absolute error was 0.41 eV (46% of the mean size) in rev-vdW-DF2, 0.50 (55%) in r²SCAN+rVV10, 0.35 (39%) in optB88-vdW and 0.16 (18%) in RPBE. On average rev-vdW-DF2 put the 7 from the gas 0.56 eV (77%) too low, the 5 splittings on the surface 0.29 eV (31%) too low and the 3 recombinations 0.28 eV (22%) too high. In rev-vdW-DF2, 29 differences between them of over 0.2 eV (0.87 on average) were 58% off, and 86% had the right sign. So rev-vdW-DF2 missed our pass mark (0.2 eV and 25%, with differences under 50% off and 85% right in sign). RPBE met it. Trends between faces are barely tested. No measured case had a halogen, a precursor or a large ligand, or was on Mo or a silicide.", "A random 162 steps were searched again on PET-MAD alone, about three times as hard and from another seed. In rev-vdW-DF2 its top was over 0.1 eV lower (about 14% of a typical barrier) in 24, and that much higher in 11. Only 10 of the lower ones were converged saddles that lead to the products, and those were at most 0.5 eV lower.", "As a test of the program alone, VASP made r²SCAN+rVV10 single points on the same structures for 1099 steps of smaller fragments without spin. Its barriers differed from our DFT code's by a mean 0.004 eV (0.6% of their mean size), and by at most 0.03."], "outcome": "The top is a saddle that was converged on DFT's forces, with a negative curvature along its mode. DFT relaxations from its two sides gave the structures before and after it. Those could stop at 0.05 eV/Å, so either may be a shelf and no true minimum.", "top_above_the_reactants_eV": {"rev-vdW-DF2": 0.22, "r²SCAN+rVV10": 0.23, "optB88-vdW": 0.3, "RPBE": 0.25, "range": "0.08 eV, 32% of their mean size (0.08 eV without RPBE)"}, "top_above_the_free_molecule_eV": {"rev-vdW-DF2": -2.53, "r²SCAN+rVV10": -3.02, "optB88-vdW": -2.22, "RPBE": 0.13, "range": "3.15 eV, 159% of their mean size (0.80 eV without RPBE)", "signs": "differ, but only by RPBE's"}, "reaction_energy_eV": {"rev-vdW-DF2": -0.58, "r²SCAN+rVV10": -0.63, "optB88-vdW": -0.52, "RPBE": -0.5, "range": "0.13 eV, 23% of their mean size (0.11 eV without RPBE)", "signs": "agree"}, "rates": {"about": "By transition-state theory, at kT/h over the highest in free energy of the top and the two sides, with no tunnelling, diffusion or count of equivalent paths. Where two fragments meet, a constant is per site, and is to be multiplied by both coverages. The adsorbate's atoms vibrate harmonically on a rigid slab, with imaginary modes and those under 50 cm⁻¹ raised to that, which understates the entropy of what is loosely bound.", "°C": [200, 300, 400], "forward": {"rev-vdW-DF2_zero_point_change_to_the_top_eV": -0.13, "rev-vdW-DF2_prefactor_over_the_top_at_300_°C_per_s": "9.3e+12", "log10_rate_constant_per_s": {"rev-vdW-DF2": [11.9, 12.2, 12.3], "r²SCAN+rVV10": [11.9, 12.1, 12.3], "optB88-vdW": [11.1, 11.5, 11.8], "RPBE": [11.7, 12.0, 12.2], "range": [0.8, 0.7, 0.5], "range_without_RPBE": [0.8, 0.7, 0.5]}}, "backward": {"rev-vdW-DF2_zero_point_change_to_the_top_eV": -0.01, "rev-vdW-DF2_prefactor_over_the_top_at_300_°C_per_s": "2.4e+13", "log10_rate_constant_per_s": {"rev-vdW-DF2": [4.9, 6.5, 7.5], "r²SCAN+rVV10": [4.3, 5.9, 7.1], "optB88-vdW": [4.8, 6.3, 7.4], "RPBE": [5.4, 6.9, 7.9], "range": [1.1, 1.0, 0.8], "range_without_RPBE": [0.6, 0.6, 0.4]}}, "from_the_gas": {"about": "Of an ideal gas that is trapped at every collision, and then either leaves or takes this step, on 15 sites a nm².", "collisions_per_site_and_s_at_10_Pa": [7000.0, 6300.0, 5800.0], "log10_chance_per_collision": {"rev-vdW-DF2": [0.0, 0.0, 0.0], "r²SCAN+rVV10": [0.0, 0.0, 0.0], "optB88-vdW": [0.0, 0.0, 0.0], "RPBE": [-6.2, -6.2, -6.2], "range": [6.2, 6.2, 6.2], "range_without_RPBE": [0.0, 0.0, 0.0]}}}, "in_rev-vdW-DF2": {"apart": {"cymene*": "C to 1 Ru (×5); H to 1 Ru", "cyclo[C(CH(CH3)2)CHCHC(CH2)CHCH]*": "C to 1 Ru (×5)", "H*": "H to 3 Ru"}, "along_the_path": {"before": {"eV_against_the_top_on_the_structures_mesh": -0.16, "parting_C1–H2_Å": 1.14, "bonded": "C to 1 Ru (×5)"}, "top": {"eV_against_the_top_on_the_structures_mesh": 0.0, "parting_C1–H2_Å": 1.43, "bonded": "C to 1 Ru (×5); H to 1 Ru"}, "after": {"eV_against_the_top_on_the_structures_mesh": -0.62, "parting_C1–H2_Å": 2.39, "bonded": "C to 1 Ru (×6); H to 3 Ru"}}, "at_the_top": {"bonds_to_the_slab_Å": {"C1–Ru(s)": [2.32], "H2–Ru(s)": [1.7], "C6–Ru(s)": [2.13], "C8–Ru(s)": [2.47], "C10–Ru(s)": [2.16], "C23–Ru(s)": [2.15]}, "own_bonds_Å": {"C1–C5": 1.47, "C5–C6": 1.45, "C6–C8": 1.45, "C8–C10": 1.46, "C10–C11": 1.53, "C11–C13": 1.54, "C11–C17": 1.52, "C10–C21": 1.45, "C5–C23": 1.46, "C21–C23": 1.45}, "bader_charge_e": -0.41, "bader_charges_e": {"C1": -0.1, "C5": -0.06, "C6": -0.11, "C8": -0.14, "C10": -0.09, "C11": 0.08, "C13": 0.02, "C17": 0.02, "C21": -0.12, "C23": -0.11}, "work_function_eV": {"clean": 5.29, "with_it": 4.26}, "d_band_centre_of_the_bonded_atoms_when_clean_eV": -1.46, "largest_move_of_a_slab_atom_Å": 0.12, "wavenumbers_cm-1": "813i 37 69 75 111 129 175 195 197 201 242 295 310 328 345 369 434 476 496 513 563 603 646 698 742 759 789 829 850 859 871 892 932 958 985 1011 1068 1086 1103 1107 1109 1150 1175 1219 1262 1277 1299 1321 1338 1353 1360 1368 1383 1409 1419 1425 1443 1446 1759 2745 2838 2929 2935 2965 2976 2984 3001 3013 3016 3036 3038 3047", "structure_Å": "C1 0.00 0.00 2.44; H2 0.96 0.55 1.52; H3 -0.15 0.96 2.95; H4 0.74 -0.62 2.95; C5 -1.25 -0.71 2.14; C6 -2.51 0.02 2.13; H7 -2.53 1.03 2.56; C8 -3.76 -0.71 2.04; H9 -4.66 -0.15 2.33; C10 -3.83 -2.16 2.20; C11 -4.95 -2.68 3.10; H12 -5.90 -2.25 2.71; C13 -4.73 -2.16 4.53; H14 -5.56 -2.47 5.18; H15 -3.80 -2.56 4.95; H16 -4.68 -1.06 4.56; C17 -5.10 -4.20 3.14; H18 -5.97 -4.48 3.76; H19 -5.30 -4.64 2.14; H20 -4.21 -4.70 3.54; C21 -2.56 -2.85 2.11; H22 -2.53 -3.91 2.40; C23 -1.29 -2.16 2.14; H24 -0.43 -2.69 2.57; Ru(s) 0.12 0.06 0.12; Ru(s) -2.63 0.10 0.00; Ru(s) -3.99 -2.32 0.05; Ru(s) -1.23 -2.34 0.01"}}, "notes": ["Whatever has over nine atoms other than H is in a wider cell than the rest. Each energy is taken against its own cell's clean slab.", "No barrier was sought between the gas and its adsorbed state."], "run_times": ["a search for a fragment's poses with the learned potential PET-MAD (124 atoms): 401 s on 16 vCPUs (AMD EPYC).", "a search for a step's saddles with the learned potential PET-MAD (124 atoms): 1,896 s on 16 vCPUs (AMD EPYC).", "rev-vdW-DF2 search for a saddle and its ends in our DFT code, with the learned potential PET-MAD choosing the steps, 2 runs (124 atoms): 921 to 1,537 s each on 16 vCPUs (AMD EPYC).", "rev-vdW-DF2 relaxation of a slab in our DFT code (100 atoms): 82 s on 16 vCPUs (AMD EPYC).", "rev-vdW-DF2 single point on a slab in our DFT code, with a search for lower electronic states, 3 runs (100 to 124 atoms): 47 to 1,479 s each on 16 vCPUs (AMD EPYC).", "r²SCAN+rVV10 single point on a slab in our DFT code, with a search for lower electronic states, 2 runs (100 to 124 atoms): 266 to 398 s each on 16 vCPUs (AMD EPYC).", "optB88-vdW single point on a slab in our DFT code, with a search for lower electronic states, 2 runs (100 to 124 atoms): 78 to 207 s each on 16 vCPUs (AMD EPYC).", "RPBE single point on a slab in our DFT code, with a search for lower electronic states, 2 runs (100 to 124 atoms): 54 to 117 s each on 16 vCPUs (AMD EPYC).", "searches for saddles and their ends with a learned potential, and not DFT (124 atoms): 7 s on one shared H100.", "rev-vdW-DF2 force constants of an adsorbate by finite differences in our DFT code, 4 runs (124 atoms): 1,710 to 1,979 s each on 16 vCPUs (AMD EPYC)."]}